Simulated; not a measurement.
{"pair": "Cr–Bi", "atomic_numbers": [24, 83], "series": ["Short-range repulsion between Cr and another atom", "Short-range repulsion between Bi and another atom"], "about": "The energy of two neutral atoms as they're pushed together, over that of the separate atoms in the same method. It sets how an ion scatters and slows in plasma etching, sputtering and implantation. Each value is that of the lowest electronic state found with the nuclei at rest. A real collision can be too fast to stay in that state, and can eject electrons, and in a solid the neighbours change the last few eV.", "method": "All-electron calculations in PySCF, spin-unrestricted, with scalar relativity (spin-free X2C), Gaussian nuclei, density fitting and no spin–orbit coupling. The basis is Dyall's uncontracted all-electron triple-zeta one, to which we added even-tempered diffuse functions, and d and f functions in its gaps. It has no counterpoise correction. Of the functionals, r²SCAN is the main one, and only ωB97M-V has a term for dispersion.", "search": "At each distance r²SCAN searched the spins and the numbers of filled σ, π, δ and φ orbitals, in the like double-zeta basis, with real orbitals and the symmetry C2v. It moved one electron at a time, tried the neighbouring distances' configurations and orbitals, and tried opposite spins on the two atoms. The other methods ranked up to twelve of its configurations within 2 eV of its lowest, in that basis. Its own lowest few and each of theirs were then run in the triple-zeta basis, where each method gives its lowest. They all start from r²SCAN's orbitals, so they can miss a state that it puts higher or lacks, as where Hartree–Fock would part the two spins further, or slide into another of the same symmetry. No solution's stability was tested, so one may be a saddle point, and too high. For each free atom, up to eight within 2 eV were run in every method. A d-block atom was also run from every high-spin filling of its s and d orbitals, and of their hybrids. Under about 100 eV, Hartree–Fock then made a like search of its own for the pair, and gives the lower of its two results. MP2 and CCSD(T) weren't run on that search's states.", "correlated_methods": "CCSD(T) is unrestricted MP2 in the triple-zeta basis, plus the difference between CCSD(T) and MP2 in the double-zeta one, without its highest empty orbitals. For the pair it's the lowest over the configurations that are lowest in r²SCAN, ωB97M-V or MP2. A run with an amplitude over 0.6 has broken down, and isn't counted, for the pair or for an atom. CCSD(T) also needs the same Hartree–Fock determinant in both bases. So under 100 eV it isn't given where a jump in the difference between their MP2 correlation energies suggests otherwise, as at about 0.2% of points. MP2 and CCSD(T) correlate the outer 35 of the 107 electrons, and are given only at distances where a gap still lies between those and the rest. In MP2 tests of four heavy pairs that freeze shallow shells, that raised the repulsion by up to 4% at 20 to 110 eV, and by up to 16% at a few eV.", "formulas": "ZBL, Kr–C and Molière aren't calculations of this pair. They're the general screened Coulomb formulas that simulators of sputtering and implantation use, with the last two on Firsov's screening length, as in SDTrimSP's manual (Mutzke et al., report IPP 2019-02).", "numerical_checks": "A sample of 89 pairs was searched again, about twice as widely. Atoms with open d shells are the hardest to search, and there is one such atom in 39 of those pairs, and two in 14. Of the sample's 1845 distances, the second search was over 0.05 eV lower at 5 (at worst by 0.08 eV, for Mg–La at 2.2 Å, or 4% of its energy of 2.11 eV), and the first at 4 (at worst by 0.12 eV, for Br–Zr at 2 Å, or 7.1% of its energy of -1.67 eV). At 24 test geometries of 12 pairs, a much finer grid, exact integrals on the same density, and dropping fewer nearly dependent functions each moved r²SCAN's repulsion by at most 0.004 eV, and at most 0.7%.", "lab_check": "This sort of pair hasn't been checked against measurements, which we have only for pairs of noble gases. Pairs of noble gases missed our check against 26 curves of 14 pairs, which were fitted to the scattering of fast beams between 1954 and 1974, and mostly come from one review (Leonas, Sov. Phys. Usp. 15, 266 (1973)). At the middles of those curves, from 0.4 to 78 eV, r²SCAN's closest approach is off by a mean 5.4% (the mark was 5%, the signed mean is +3.7% and the worst 13%), CCSD(T)'s by 5.4% and the ZBL formula's by 9.7%. In its changes between pairs, of a mean 0.61 Å, r²SCAN is off by 21% (the mark was a third), with the right sign in 219 of the 222 over 0.1 Å.", "doubts": ["All the methods lack spin–orbit coupling, which is strong in Bi. In rough tests of six pairs with W, Pt, Pb or Bi (smeared r²SCAN without spin, in the double-zeta basis), it raised the repulsion by 8 to 48% at 2 to 5 eV, and moved it by up to 5% near 35 eV, and by at most 0.6% over 200 eV. So the last few eV are probably too low, and the free atom's spin needn't be the real one's.", "Some of these results are doubtful; see the notes after them."], "free_atoms_in_r²SCAN": {"Cr": {"spin": 6, "highest_filled_level_eV": -3.82}, "Bi": {"spin": 3, "highest_filled_level_eV": -5.56}}, "energies_eV": [{"distance_Å": 0.3, "r²SCAN": 10993.5, "LDA": 10968.0, "PBE0": 10987.4, "ωB97M-V": 10992.6, "Hartree–Fock": 11008.2, "ZBL": 11757.0, "Kr–C": 10750.5, "Molière": 11563.2}, {"distance_Å": 0.35, "r²SCAN": 7290.1, "LDA": 7269.6, "PBE0": 7284.7, "ωB97M-V": 7288.5, "Hartree–Fock": 7299.5, "ZBL": 7848.6, "Kr–C": 7133.9, "Molière": 8044.5}, {"distance_Å": 0.4, "r²SCAN": 4984.1, "LDA": 4967.5, "PBE0": 4979.9, "ωB97M-V": 4982.9, "Hartree–Fock": 4991.1, "ZBL": 5424.6, "Kr–C": 4891.0, "Molière": 5767.4}, {"distance_Å": 0.45, "r²SCAN": 3532.5, "LDA": 3518.3, "PBE0": 3529.2, "ωB97M-V": 3531.8, "Hartree–Fock": 3539.3, "MP2": 3532.9, "CCSD(T)": 3533.8, "ZBL": 3854.6, "Kr–C": 3443.0, "Molière": 4223.9}, {"distance_Å": 0.5, "r²SCAN": 2571.6, "LDA": 2559.2, "PBE0": 2569.1, "ωB97M-V": 2571.4, "Hartree–Fock": 2579.2, "MP2": 2572.5, "CCSD(T)": 2573.6, "ZBL": 2801.4, "Kr–C": 2477.2, "Molière": 3142.3}, {"distance_Å": 0.6, "r²SCAN": 1408.9, "LDA": 1399.1, "PBE0": 1407.1, "ωB97M-V": 1409.0, "Hartree–Fock": 1416.3, "MP2": 1409.6, "CCSD(T)": 1410.7, "ZBL": 1559.3, "Kr–C": 1351.2, "Molière": 1797.7}, {"distance_Å": 0.7, "r²SCAN": 800.8, "LDA": 793.2, "PBE0": 799.6, "ωB97M-V": 801.0, "Hartree–Fock": 807.7, "MP2": 800.9, "CCSD(T)": 802.0, "ZBL": 914.8, "Kr–C": 777.2, "Molière": 1060.7}, {"distance_Å": 0.8, "r²SCAN": 481.6, "LDA": 475.2, "PBE0": 480.8, "ωB97M-V": 481.8, "Hartree–Fock": 488.7, "MP2": 481.0, "CCSD(T)": 482.5, "ZBL": 558.1, "Kr–C": 464.6, "Molière": 639.5}, {"distance_Å": 0.9, "r²SCAN": 305.0, "LDA": 299.3, "PBE0": 304.4, "ωB97M-V": 305.2, "Hartree–Fock": 312.6, "MP2": 304.0, "CCSD(T)": 305.8, "ZBL": 351.1, "Kr–C": 285.6, "Molière": 391.7}, {"distance_Å": 1.0, "r²SCAN": 200.3, "LDA": 195.3, "PBE0": 199.8, "ωB97M-V": 200.3, "Hartree–Fock": 207.8, "MP2": 199.0, "CCSD(T)": 200.7, "ZBL": 226.7, "Kr–C": 179.2, "Molière": 243.0}, {"distance_Å": 1.1, "r²SCAN": 133.9, "LDA": 129.2, "PBE0": 133.6, "ωB97M-V": 133.8, "Hartree–Fock": 141.0, "MP2": 132.7, "CCSD(T)": 134.2, "ZBL": 149.6, "Kr–C": 114.3, "Molière": 152.3}, {"distance_Å": 1.2, "r²SCAN": 89.6, "LDA": 85.5, "PBE0": 89.71, "ωB97M-V": 89.89, "Hartree–Fock": 95.52, "MP2": 89.12, "CCSD(T)": 90.17, "ZBL": 100.8, "Kr–C": 73.7, "Molière": 96.2}, {"distance_Å": 1.3, "r²SCAN": 59.39, "LDA": 56.23, "PBE0": 59.51, "ωB97M-V": 59.6, "Hartree–Fock": 64.39, "MP2": 59.29, "CCSD(T)": 59.59, "ZBL": 69.1, "Kr–C": 47.99, "Molière": 61.21}, {"distance_Å": 1.4, "r²SCAN": 39.67, "LDA": 36.9, "PBE0": 39.8, "ωB97M-V": 39.77, "Hartree–Fock": 43.78, "MP2": 39.66, "CCSD(T)": 39.72, "ZBL": 48.18, "Kr–C": 31.48, "Molière": 39.18}, {"distance_Å": 1.5, "r²SCAN": 26.14, "LDA": 23.5, "PBE0": 26.36, "ωB97M-V": 26.44, "Hartree–Fock": 29.93, "MP2": 26.46, "CCSD(T)": 26.2, "ZBL": 34.1, "Kr–C": 20.77, "Molière": 25.2}, {"distance_Å": 1.6, "r²SCAN": 17.15, "LDA": 14.66, "PBE0": 17.34, "ωB97M-V": 17.26, "Hartree–Fock": 20.69, "MP2": 17.51, "CCSD(T)": 17.02, "ZBL": 24.47, "Kr–C": 13.78, "Molière": 16.29}, {"distance_Å": 1.8, "r²SCAN": 6.604, "LDA": 4.525, "PBE0": 6.791, "ωB97M-V": 6.744, "Hartree–Fock": 10.05, "MP2": 7.039, "CCSD(T)": 6.531, "ZBL": 13.05, "Kr–C": 6.139, "Molière": 6.877}, {"distance_Å": 2.0, "r²SCAN": 1.713, "LDA": -0.004, "PBE0": 1.893, "ωB97M-V": 1.86, "Hartree–Fock": 4.648, "MP2": 2.141, "CCSD(T)": 1.708, "ZBL": 7.243, "Kr–C": 2.771, "Molière": 2.941}, {"distance_Å": 2.2, "r²SCAN": -0.423, "LDA": -1.797, "PBE0": -0.275, "ωB97M-V": -0.312, "Hartree–Fock": 1.989, "MP2": -0.023, "CCSD(T)": -0.364, "ZBL": 4.143, "Kr–C": 1.264, "Molière": 1.27}, {"distance_Å": 2.4, "r²SCAN": -1.255, "LDA": -2.343, "PBE0": -1.141, "ωB97M-V": -1.179, "Hartree–Fock": 0.7, "MP2": -0.888, "CCSD(T)": -1.148, "ZBL": 2.424, "Kr–C": 0.581, "Molière": 0.553}], "closest_approach": {"about": "The turning point of a head-on collision with that energy in the centre-of-mass frame, by interpolating each method's energies.", "values": [{"energy_eV": 1, "distance_Å": {"r²SCAN": 2.05, "LDA": 1.937, "PBE0": 2.063, "ωB97M-V": 2.06, "Hartree–Fock": 2.336, "MP2": 2.084, "CCSD(T)": 2.051, "ZBL": 2.745, "Kr–C": 2.26, "Molière": 2.257}, "formulas'_errors_in_%_of_r²SCAN's_distance": {"ZBL": 33.9, "Kr–C": 10.3, "Molière": 10.1}, "of_the_methods_but_Hartree–Fock": {"spread_in_%_of_r²SCAN's_distance": 7.2, "against_ZBL": "all stop the atoms closer together"}}, {"energy_eV": 3, "distance_Å": {"r²SCAN": 1.929, "LDA": 1.851, "PBE0": 1.939, "ωB97M-V": 1.937, "Hartree–Fock": 2.107, "MP2": 1.951, "CCSD(T)": 1.928, "ZBL": 2.32, "Kr–C": 1.98, "Molière": 1.995}, "formulas'_errors_in_%_of_r²SCAN's_distance": {"ZBL": 20.2, "Kr–C": 2.6, "Molière": 3.4}, "of_the_methods_but_Hartree–Fock": {"spread_in_%_of_r²SCAN's_distance": 5.2, "against_ZBL": "all stop the atoms closer together"}}, {"energy_eV": 10, "distance_Å": {"r²SCAN": 1.718, "LDA": 1.673, "PBE0": 1.722, "ωB97M-V": 1.72, "Hartree–Fock": 1.801, "MP2": 1.727, "CCSD(T)": 1.715, "ZBL": 1.889, "Kr–C": 1.679, "Molière": 1.713}, "formulas'_errors_in_%_of_r²SCAN's_distance": {"ZBL": 10.0, "Kr–C": -2.3, "Molière": -0.3}, "of_the_methods_but_Hartree–Fock": {"spread_in_%_of_r²SCAN's_distance": 3.1, "against_ZBL": "all stop the atoms closer together"}}, {"energy_eV": 30, "distance_Å": {"r²SCAN": 1.467, "LDA": 1.447, "PBE0": 1.469, "ωB97M-V": 1.469, "Hartree–Fock": 1.499, "MP2": 1.469, "CCSD(T)": 1.468, "ZBL": 1.538, "Kr–C": 1.412, "Molière": 1.46}, "formulas'_errors_in_%_of_r²SCAN's_distance": {"ZBL": 4.8, "Kr–C": -3.8, "Molière": -0.5}, "of_the_methods_but_Hartree–Fock": {"spread_in_%_of_r²SCAN's_distance": 1.6, "against_ZBL": "all stop the atoms closer together"}}, {"energy_eV": 100, "distance_Å": {"r²SCAN": 1.173, "LDA": 1.162, "PBE0": 1.173, "ωB97M-V": 1.173, "Hartree–Fock": 1.188, "MP2": 1.171, "CCSD(T)": 1.174, "ZBL": 1.202, "Kr–C": 1.13, "Molière": 1.192}, "formulas'_errors_in_%_of_r²SCAN's_distance": {"ZBL": 2.5, "Kr–C": -3.6, "Molière": 1.6}, "of_the_methods_but_Hartree–Fock": {"spread_in_%_of_r²SCAN's_distance": 1.0, "against_ZBL": "all stop the atoms closer together"}}, {"energy_eV": 300, "distance_Å": {"r²SCAN": 0.904, "LDA": 0.9, "PBE0": 0.903, "ωB97M-V": 0.904, "Hartree–Fock": 0.91, "MP2": 0.903, "CCSD(T)": 0.904, "ZBL": 0.935, "Kr–C": 0.89, "Molière": 0.956}, "formulas'_errors_in_%_of_r²SCAN's_distance": {"ZBL": 3.5, "Kr–C": -1.6, "Molière": 5.7}, "of_the_methods_but_Hartree–Fock": {"spread_in_%_of_r²SCAN's_distance": 0.5, "against_ZBL": "all stop the atoms closer together"}}, {"energy_eV": 1000, "distance_Å": {"r²SCAN": 0.66, "LDA": 0.658, "PBE0": 0.659, "ωB97M-V": 0.66, "Hartree–Fock": 0.661, "MP2": 0.66, "CCSD(T)": 0.66, "ZBL": 0.683, "Kr–C": 0.653, "Molière": 0.711}, "formulas'_errors_in_%_of_r²SCAN's_distance": {"ZBL": 3.5, "Kr–C": -0.9, "Molière": 7.9}, "of_the_methods_but_Hartree–Fock": {"spread_in_%_of_r²SCAN's_distance": 0.3, "against_ZBL": "all stop the atoms closer together"}}, {"energy_eV": 3000, "distance_Å": {"r²SCAN": 0.4754, "LDA": 0.4747, "PBE0": 0.4753, "ωB97M-V": 0.4754, "Hartree–Fock": 0.4758, "MP2": 0.4756, "CCSD(T)": 0.4756, "ZBL": 0.489, "Kr–C": 0.4705, "Molière": 0.508}, "formulas'_errors_in_%_of_r²SCAN's_distance": {"ZBL": 2.9, "Kr–C": -1.0, "Molière": 6.9}, "of_the_methods_but_Hartree–Fock": {"spread_in_%_of_r²SCAN's_distance": 0.2, "against_ZBL": "all stop the atoms closer together"}}]}, "momentum_transfer_cross_section": {"about": "The classical scattering integral of 1 − cos θ over the impact area, at that energy in the centre-of-mass frame, by our own quadrature. A calculated curve counts only where it's positive, so the pair's attraction is left out. The nuclear stopping is the energy that the moving atom loses to one at rest, integrated over the impact area, and so is that area times half its loss in a head-on collision. It's for the elements' mean masses, and leaves out electronic stopping.", "values": [{"energy_eV": 100, "area_Å²": {"r²SCAN": 5.01, "LDA": 4.93, "PBE0": 5.01, "ωB97M-V": 5.02, "MP2": 5.0, "CCSD(T)": 5.02, "ZBL": 5.26, "Kr–C": 4.59, "Molière": 5.04}, "formulas'_errors_in_%_of_r²SCAN's_area": {"ZBL": 4.9, "Kr–C": -8.3, "Molière": 0.5}, "nuclear_stopping": {"Cr on Bi": {"energy_in_the_laboratory_eV": 125, "eV_Å²": {"r²SCAN": 200.0, "ZBL": 209.0}}, "Bi on Cr": {"energy_in_the_laboratory_eV": 502, "eV_Å²": {"r²SCAN": 803.0, "ZBL": 842.0}}}}, {"energy_eV": 300, "area_Å²": {"r²SCAN": 3.1, "LDA": 3.06, "PBE0": 3.09, "ωB97M-V": 3.1, "MP2": 3.09, "CCSD(T)": 3.1, "ZBL": 3.25, "Kr–C": 2.93, "Molière": 3.33}, "formulas'_errors_in_%_of_r²SCAN's_area": {"ZBL": 5.0, "Kr–C": -5.4, "Molière": 7.6}, "nuclear_stopping": {"Cr on Bi": {"energy_in_the_laboratory_eV": 375, "eV_Å²": {"r²SCAN": 370.0, "ZBL": 389.0}}, "Bi on Cr": {"energy_in_the_laboratory_eV": 1506, "eV_Å²": {"r²SCAN": 1490.0, "ZBL": 1560.0}}}}, {"energy_eV": 1000, "area_Å²": {"r²SCAN": 1.67, "LDA": 1.66, "PBE0": 1.67, "ωB97M-V": 1.67, "MP2": 1.67, "CCSD(T)": 1.67, "ZBL": 1.79, "Kr–C": 1.64, "Molière": 1.93}, "formulas'_errors_in_%_of_r²SCAN's_area": {"ZBL": 7.4, "Kr–C": -1.8, "Molière": 15.6}, "nuclear_stopping": {"Cr on Bi": {"energy_in_the_laboratory_eV": 1249, "eV_Å²": {"r²SCAN": 665.0, "ZBL": 714.0}}, "Bi on Cr": {"energy_in_the_laboratory_eV": 5019, "eV_Å²": {"r²SCAN": 2670.0, "ZBL": 2870.0}}}}, {"energy_eV": 3000, "area_Å²": {"r²SCAN": 0.903, "LDA": 0.9, "PBE0": 0.902, "ωB97M-V": 0.903, "MP2": 0.903, "CCSD(T)": 0.903, "ZBL": 0.958, "Kr–C": 0.883, "Molière": 1.04}, "formulas'_errors_in_%_of_r²SCAN's_area": {"ZBL": 6.1, "Kr–C": -2.1, "Molière": 15.7}, "nuclear_stopping": {"Cr on Bi": {"energy_in_the_laboratory_eV": 3746, "eV_Å²": {"r²SCAN": 1080.0, "ZBL": 1140.0}}, "Bi on Cr": {"energy_in_the_laboratory_eV": 15057, "eV_Å²": {"r²SCAN": 4340.0, "ZBL": 4600.0}}}}]}, "electronic_states": {"about": "In r²SCAN. The screening is the energy as a share of the bare nuclei's repulsion. The spin is the excess of electrons with one spin over those with the other, or 2S. Where S² is well over S(S + 1), the determinant mixes several spin states, and its spin needn't be the true ground state's. Other methods' spins are given where their lowest configuration's differs. A dipole is positive if the second atom's end is. The next configuration's energy is over the lowest's, and is given only where one that was run lies within 1 eV. It has to differ in its numbers of σ, π, δ or φ electrons, or of doubly filled orbitals.", "values": [{"distance_Å": 0.3, "screening": 0.115, "electrons": "37 σ, 45 π, 20 δ, 5 φ", "spin": 3, "S²": 3.75, "highest_filled_level_eV": -2.41, "dipole_D": -2.92, "spin_in_other_methods": {"LDA": 1}, "next_configuration_eV": 0.27, "starts_tried": 20}, {"distance_Å": 0.35, "screening": 0.089, "electrons": "39 σ, 44 π, 20 δ, 4 φ", "spin": 1, "S²": 0.76, "highest_filled_level_eV": -2.46, "dipole_D": -0.28, "next_configuration_eV": 0.49, "starts_tried": 9}, {"distance_Å": 0.4, "screening": 0.0695, "electrons": "39 σ, 44 π, 20 δ, 4 φ", "spin": 1, "S²": 0.76, "highest_filled_level_eV": -3.01, "dipole_D": 0.95, "starts_tried": 9}, {"distance_Å": 0.45, "screening": 0.0554, "electrons": "39 σ, 44 π, 20 δ, 4 φ", "spin": 1, "S²": 0.76, "highest_filled_level_eV": -3.79, "dipole_D": 0.97, "starts_tried": 6}, {"distance_Å": 0.5, "screening": 0.0448, "electrons": "39 σ, 44 π, 20 δ, 4 φ", "spin": 1, "S²": 0.75, "highest_filled_level_eV": -4.93, "dipole_D": -0.42, "starts_tried": 5}, {"distance_Å": 0.6, "screening": 0.0295, "electrons": "39 σ, 44 π, 20 δ, 4 φ", "spin": 1, "S²": 0.76, "highest_filled_level_eV": -4.33, "dipole_D": 1.12, "starts_tried": 7}, {"distance_Å": 0.7, "screening": 0.0195, "electrons": "39 σ, 44 π, 20 δ, 4 φ", "spin": 1, "S²": 0.77, "highest_filled_level_eV": -4.0, "dipole_D": 1.74, "starts_tried": 7}, {"distance_Å": 0.8, "screening": 0.0134, "electrons": "39 σ, 44 π, 20 δ, 4 φ", "spin": 1, "S²": 0.78, "highest_filled_level_eV": -3.98, "dipole_D": 2.14, "next_configuration_eV": 0.45, "starts_tried": 13}, {"distance_Å": 0.9, "screening": 0.00957, "electrons": "38 σ, 45 π, 20 δ, 4 φ", "spin": 1, "S²": 0.75, "highest_filled_level_eV": -3.84, "dipole_D": -2.29, "next_configuration_eV": 0.68, "starts_tried": 16}, {"distance_Å": 1.0, "screening": 0.00698, "electrons": "38 σ, 45 π, 20 δ, 4 φ", "spin": 1, "S²": 0.78, "highest_filled_level_eV": -5.01, "dipole_D": -3.26, "next_configuration_eV": 0.65, "starts_tried": 19}, {"distance_Å": 1.1, "screening": 0.00514, "electrons": "38 σ, 45 π, 20 δ, 4 φ", "spin": 1, "S²": 1.0, "highest_filled_level_eV": -4.55, "dipole_D": -3.26, "spin_in_other_methods": {"Hartree–Fock": 3}, "next_configuration_eV": 0.39, "starts_tried": 20}, {"distance_Å": 1.2, "screening": 0.00375, "electrons": "39 σ, 45 π, 19 δ, 4 φ", "spin": 3, "S²": 3.97, "highest_filled_level_eV": -4.72, "dipole_D": -1.33, "spin_in_other_methods": {"LDA": 1, "Hartree–Fock": 5, "MP2": 1}, "next_configuration_eV": 0.12, "starts_tried": 44}, {"distance_Å": 1.3, "screening": 0.00269, "electrons": "39 σ, 46 π, 18 δ, 4 φ", "spin": 5, "S²": 8.78, "highest_filled_level_eV": -4.77, "dipole_D": -1.12, "spin_in_other_methods": {"LDA": 1}, "next_configuration_eV": 0.43, "starts_tried": 39}, {"distance_Å": 1.4, "screening": 0.00194, "electrons": "39 σ, 46 π, 18 δ, 4 φ", "spin": 5, "S²": 8.78, "highest_filled_level_eV": -4.36, "dipole_D": -0.86, "spin_in_other_methods": {"LDA": 3}, "next_configuration_eV": 0.05, "starts_tried": 38}, {"distance_Å": 1.5, "screening": 0.00137, "electrons": "40 σ, 45 π, 18 δ, 4 φ", "spin": 5, "S²": 8.91, "highest_filled_level_eV": -4.1, "dipole_D": -0.54, "spin_in_other_methods": {"LDA": 3, "ωB97M-V": 3, "CCSD(T)": 3}, "next_configuration_eV": 0.2, "starts_tried": 34}, {"distance_Å": 1.6, "screening": 0.000957, "electrons": "40 σ, 45 π, 18 δ, 4 φ", "spin": 5, "S²": 8.92, "highest_filled_level_eV": -3.91, "dipole_D": -0.97, "spin_in_other_methods": {"LDA": 3, "PBE0": 3, "ωB97M-V": 3, "CCSD(T)": 3}, "next_configuration_eV": 0.03, "starts_tried": 38}, {"distance_Å": 1.8, "screening": 0.000414, "electrons": "41 σ, 44 π, 18 δ, 4 φ", "spin": 3, "S²": 4.37, "highest_filled_level_eV": -4.43, "dipole_D": -2.12, "next_configuration_eV": 0.57, "starts_tried": 27}, {"distance_Å": 2.0, "screening": 0.000119, "electrons": "41 σ, 44 π, 18 δ, 4 φ", "spin": 3, "S²": 4.7, "highest_filled_level_eV": -4.83, "dipole_D": -2.81, "starts_tried": 27}, {"distance_Å": 2.2, "screening": -3.25e-05, "electrons": "41 σ, 44 π, 18 δ, 4 φ", "spin": 3, "S²": 5.05, "highest_filled_level_eV": -5.11, "dipole_D": -3.1, "next_configuration_eV": 0.88, "starts_tried": 27}, {"distance_Å": 2.4, "screening": -0.000105, "electrons": "41 σ, 44 π, 18 δ, 4 φ", "spin": 3, "S²": 5.34, "highest_filled_level_eV": -5.05, "dipole_D": -3.18, "next_configuration_eV": 0.69, "starts_tried": 27}]}, "convergence_with_the_basis": [{"distance_Å": 0.5, "r²SCAN_eV": {"double_zeta": 2619.3, "triple_zeta": 2571.6, "quadruple_zeta": 2567.0}, "triple_over_quadruple_in_%": 0.2}, {"distance_Å": 0.9, "r²SCAN_eV": {"double_zeta": 312.7, "triple_zeta": 305.0, "quadruple_zeta": 303.4}, "triple_over_quadruple_in_%": 0.5}, {"distance_Å": 1.5, "r²SCAN_eV": {"double_zeta": 26.4, "triple_zeta": 26.14, "quadruple_zeta": 26.08}, "triple_over_quadruple_in_%": 0.2}, {"distance_Å": 2.0, "r²SCAN_eV": {"double_zeta": 1.625, "triple_zeta": 1.713, "quadruple_zeta": 1.699}, "triple_over_quadruple_in_%": 0.8}], "against_VASP": {"about": "How close VASP's PAW files can come. These are other runs than those above: r²SCAN without spin and with Fermi smearing of 0.3 eV, for the pair and its atoms, so that both codes treat spin and occupations alike. The values are free energies. VASP had its PBE-made files, a cubic box of 11 Å and the stated cutoff. Its error is against PySCF with all electrons, and includes those of its frozen cores, its overlapping spheres, its cutoff and its box, and that of PySCF's basis. The box's reached 3.5% in tests with Cs, at 3 eV. VASP's error is given as a percentage only where the all-electron repulsion is over 3 eV. A null is a run that didn't converge or finish, as VASP's may not where its spheres overlap far.", "values": [{"distance_Å": 1.0, "all_electrons_eV": 194.7, "VASP_eV": {"Cr and Bi at 400 eV": 19.89, "Cr_pv and Bi_d at 400 eV": 95.28, "Cr_sv_GW and Bi_sv_GW at 900 eV": 224.3}, "error_in_%": {"Cr and Bi at 400 eV": -89.8, "Cr_pv and Bi_d at 400 eV": -51.1, "Cr_sv_GW and Bi_sv_GW at 900 eV": 15.2}}, {"distance_Å": 1.1, "all_electrons_eV": 128.3, "VASP_eV": {"Cr and Bi at 400 eV": 14.58, "Cr_pv and Bi_d at 400 eV": 61.18, "Cr_sv_GW and Bi_sv_GW at 900 eV": 139.1}, "error_in_%": {"Cr and Bi at 400 eV": -88.6, "Cr_pv and Bi_d at 400 eV": -52.3, "Cr_sv_GW and Bi_sv_GW at 900 eV": 8.4}}, {"distance_Å": 1.2, "all_electrons_eV": 84.38, "VASP_eV": {"Cr and Bi at 400 eV": 11.82, "Cr_pv and Bi_d at 400 eV": 42.5, "Cr_sv_GW and Bi_sv_GW at 900 eV": 88.62}, "error_in_%": {"Cr and Bi at 400 eV": -86.0, "Cr_pv and Bi_d at 400 eV": -49.6, "Cr_sv_GW and Bi_sv_GW at 900 eV": 5.0}}, {"distance_Å": 1.3, "all_electrons_eV": 54.8, "VASP_eV": {"Cr and Bi at 400 eV": 10.11, "Cr_pv and Bi_d at 400 eV": 31.35, "Cr_sv_GW and Bi_sv_GW at 900 eV": 56.89}, "error_in_%": {"Cr and Bi at 400 eV": -81.5, "Cr_pv and Bi_d at 400 eV": -42.8, "Cr_sv_GW and Bi_sv_GW at 900 eV": 3.8}}, {"distance_Å": 1.4, "all_electrons_eV": 35.23, "VASP_eV": {"Cr and Bi at 400 eV": 8.655, "Cr_pv and Bi_d at 400 eV": 23.53, "Cr_sv_GW and Bi_sv_GW at 900 eV": 36.23}, "error_in_%": {"Cr and Bi at 400 eV": -75.4, "Cr_pv and Bi_d at 400 eV": -33.2, "Cr_sv_GW and Bi_sv_GW at 900 eV": 2.8}}, {"distance_Å": 1.5, "all_electrons_eV": 22.27, "VASP_eV": {"Cr and Bi at 400 eV": 6.92, "Cr_pv and Bi_d at 400 eV": 17.15, "Cr_sv_GW and Bi_sv_GW at 900 eV": 22.68}, "error_in_%": {"Cr and Bi at 400 eV": -68.9, "Cr_pv and Bi_d at 400 eV": -23.0, "Cr_sv_GW and Bi_sv_GW at 900 eV": 1.8}}, {"distance_Å": 1.6, "all_electrons_eV": 13.4, "VASP_eV": {"Cr and Bi at 400 eV": 4.834, "Cr_pv and Bi_d at 400 eV": 11.62, "Cr_sv_GW and Bi_sv_GW at 900 eV": 13.61}, "error_in_%": {"Cr and Bi at 400 eV": -63.9, "Cr_pv and Bi_d at 400 eV": -13.2, "Cr_sv_GW and Bi_sv_GW at 900 eV": 1.6}}, {"distance_Å": 1.8, "all_electrons_eV": 3.091, "VASP_eV": {"Cr and Bi at 400 eV": 0.837, "Cr_pv and Bi_d at 400 eV": 3.202, "Cr_sv_GW and Bi_sv_GW at 900 eV": 3.203}, "error_in_%": {"Cr and Bi at 400 eV": -72.9, "Cr_pv and Bi_d at 400 eV": 3.6, "Cr_sv_GW and Bi_sv_GW at 900 eV": 3.6}}, {"distance_Å": 2.0, "all_electrons_eV": -1.457, "VASP_eV": {"Cr and Bi at 400 eV": -1.915, "Cr_pv and Bi_d at 400 eV": -1.309, "Cr_sv_GW and Bi_sv_GW at 900 eV": -1.388}}, {"distance_Å": 2.2, "all_electrons_eV": -3.143, "VASP_eV": {"Cr and Bi at 400 eV": -3.224, "Cr_pv and Bi_d at 400 eV": -3.043, "Cr_sv_GW and Bi_sv_GW at 900 eV": -3.089}}]}, "notes_on_the_results": {"doubts": ["At 1.2 Å a coupled-cluster amplitude is over 0.25, so one determinant describes the pair poorly, and MP2 and CCSD(T) are less sure there."]}, "run_times": ["a free atom's levels in PySCF, in r²SCAN and then Hartree–Fock, to choose its frozen core, 2 runs (1 atoms): 7 to 11 s each on 16 vCPUs (AMD EPYC, Intel Xeon).", "all-electron runs of a free atom in PySCF: a search of its configurations in r²SCAN, and then LDA, PBE0, ωB97M-V, Hartree–Fock, MP2 and CCSD(T), 2 runs (1 atoms): 36 to 87 s each on 16 vCPUs (AMD EPYC).", "all-electron runs of the pair at each distance in PySCF: a search of its configurations in r²SCAN, and then LDA, PBE0, ωB97M-V, Hartree–Fock, MP2 and CCSD(T) (2 atoms): 12,127 s on 32 vCPUs (Intel Xeon).", "a search of the pair's configurations, in all-electron Hartree–Fock in PySCF (2 atoms): 3,513 s on 32 vCPUs (AMD EPYC).", "all-electron runs of a free atom in PySCF, from each high-spin filling of its s and d orbitals: r²SCAN, LDA, PBE0, ωB97M-V, Hartree–Fock, MP2 and CCSD(T) (1 atoms): 90 s on 16 vCPUs (AMD EPYC).", "all-electron r²SCAN single points without spin in PySCF, of the pair and its atoms (2 atoms): 392 s on 16 vCPUs (AMD EPYC)."]}